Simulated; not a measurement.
{"formula": "La2Pt4Al3Sn", "space_group": "P-4m2", "property": "plasma frequency and Fermi velocity", "method": {"name": "r²SCAN", "program": "The DFT code and BoltzTraP2 26.3.1", "known_error": "In our tests on 28 metals, its plasma frequencies missed the measured ones by 13% in the median and were mostly too high, most of all in the magnets Fe and FeSn, at 1.7 and 2.6 times the measured."}, "notes": ["BoltzTraP2 interpolated the bands from 660 irreducible k-points. The sums over the Fermi surface are at 300 K, without spin–orbit coupling. The plasma frequency is Drude's, unscreened. All electrons are taken to have one mean free path λ, which isn't calculated. Correlations that make electrons heavier are left out."], "values": {"plasma_frequency_eV": 4.36, "rms_fermi_velocity_1e5_m_per_s": 5.29, "resistivity_times_mean_free_path_1e-16_ohm_m2": 14.3, "lowest_plasma_frequency_eV": 2.75, "highest_plasma_frequency_eV": 4.98, "resistivity_times_mean_free_path_along_best_axis_1e-16_ohm_m2": 11.1, "resistivity_times_mean_free_path_along_worst_axis_1e-16_ohm_m2": 34.2}, "structure": {"cell": {"a": 4.43, "c": 10.33}, "sites": [["La", "2g", 0, 0.5, 0.2445], ["Pt", "1a", 0, 0, 0], ["Pt", "1b", 0.5, 0.5, 0], ["Pt", "2g", 0, 0.5, 0.642], ["Al", "1c", 0.5, 0.5, 0.5], ["Al", "2g", 0, 0.5, 0.8817], ["Sn", "1d", 0, 0, 0.5]], "relaxed_in": "r²SCAN", "starting_structure": "a calculated one from the Alexandria database"}, "ground_state": {"method": "r²SCAN", "program": "dft", "energy_above_hull_meV_per_atom": 25, "magnetic_order": "none"}, "notes_on_the_results": {"notes": ["The plasma frequency is 4.98 eV in the ab plane and 2.75 along c, with a root mean square of 4.36. On their own k-mesh, these sums have 0.53 states per eV and atom at the Fermi level.", "The resistivity times λ is 11.1 × 10⁻¹⁶ Ω m² in the ab plane and 34.2 along c, with a harmonic mean of 14.3."]}, "run_times": {"this_property": ["r²SCAN single point with band energies (10 atoms, 256 k-points, bands at 50 k-points): 28 s on 4 vCPUs (AMD EPYC).", "r²SCAN single point with band energies, 6 runs (10 atoms, 256 k-points): from 13 s (bands at 115 k-points) to 30 s (bands at 660 k-points) on 16 vCPUs (AMD EPYC), summing to 2.4 min.", "BoltzTraP2, band interpolation and Boltzmann transport, 4 runs (10 atoms, 8 bands): from 5 s (50 irreducible k-points) to 9 s (660 irreducible k-points) on 4 vCPUs (AMD EPYC), summing to 26 s.", "Together these used 41 vCPU-minutes."]}}